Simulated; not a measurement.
{"formula": "CeRh2O5", "space_group": "Pnma", "property": "band gap", "method": {"name": "HSE06, without phonons or spin–orbit coupling, but for the values that name the coupling", "program": "dft", "known_error": "In our three tests on gaps that end in an empty f level, HSE06 without spin–orbit coupling lay 0 to 1.1 eV above the measured optical gap."}, "notes": ["In our tests on eight semiconductors of Ru or Ir, HSE06's gaps were 0.3 eV wider than measured on average, and r²SCAN's were the nearer in six.", "HSE06's band edges were sought on its k-mesh, at points where the ground state's bands lie at or near their edges, and where its own levels pointed to a narrower gap. So a place that symmetry doesn't fix is usually taken from those bands, and is only rough.", "The change that spin–orbit coupling makes to the gap is from HSE06 made self-consistent with it.", "Coordinates of k are in the reciprocal axes of the conventional cell."], "values": {"band_gap_eV": 1.96, "gap_type": "indirect, but nearly direct", "valence_top_at": "near k = (0, 0.3, 0.16)", "conduction_bottom_at": "zone-boundary point k = (0, 0.5, 0)", "least_direct_gap_eV": 1.97, "least_direct_gap_at": "near k = (0, 0.33, 0)", "band_gap_with_spin_orbit_eV": 1.83, "gap_type_with_spin_orbit": "direct", "conduction_bottom_with_spin_orbit_at": "near k = (0, 0.33, 0.17)", "least_direct_gap_with_spin_orbit_eV": 1.83}, "structure": {"cell": {"a": 7.203, "b": 9.83, "c": 5.133}, "sites": [["Ce", "4c", 0.2367, 0.25, 0.2021], ["Rh", "8d", 0.0827, 0.5588, 0.2499], ["O", "4c", 0.3777, 0.25, 0.5829], ["O", "8d", 0.0167, 0.122, 0.4052], ["O", "8d", 0.1663, 0.0554, 0.9336]], "relaxed_in": "r²SCAN", "starting_structure": "a calculated one from the Materials Project"}, "ground_state": {"method": "r²SCAN", "program": "dft", "energy_above_hull_meV_per_atom": 0, "band_gap_eV": 0.78, "magnetic_order": "none"}, "notes_on_the_results": {"notes": ["At their nearest, the two edges' k-points lie 0.24 Å⁻¹ apart."]}, "run_times": {"this_property": ["HSE06 single point with band energies, 2 runs (32 atoms, bands at 8 k-points): 4.4 min (18 k-points) and 10 min (54 k-points) on 16 vCPUs (AMD EPYC).", "r²SCAN+SOC single point with band energies (32 atoms, 36 k-points, with a search for the band edges over many further k-points): 30 s on 16 vCPUs (AMD EPYC).", "HSE06+SOC single point with band energies (32 atoms, 18 k-points, bands at 4 k-points): 30 min on 16 vCPUs (AMD EPYC).", "Together these used 12 vCPU-hours."]}}